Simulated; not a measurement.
{"formula": "Au", "space_group": "Fm-3m", "property": "dilute substitutional solute", "of": {"solute": "Sn"}, "method": {"name": "r²SCAN supercell, relaxed in a fixed cell and corrected for its strain", "program": "dft", "known_error": "In pure non-magnetic metals, plain r²SCAN missed 22 measured heats of solution by 0.13 eV on average and up to 0.5, 32 changes of volume by 0.6 Å³ and up to 3.8, with transition metals' the worst, and 18 bindings with a vacancy by 0.07 eV and up to 0.2, and all three heats at saturation were 0.3 to 0.7 eV too high."}, "notes": ["One atom of Sn took the place of one of Au in a supercell of 48 atoms that repeats every 10.1 Å, and the atoms were relaxed in the fixed cell.", "No site between the atoms was calculated. Each relaxation kept its starting symmetry, so a lower form with less would have been missed. Zero-point motion and the entropy of vibrations are left out.", "The values leave out spin–orbit coupling."], "values": {"replaces": "Au", "heat_of_solution_from_its_element_eV": 0.09, "heat_of_solution_at_saturation_eV": 0.35, "change_of_volume_Å3_per_solute_atom": 5.1, "strongest_binding_with_a_neighbouring_vacancy_eV": 0.18}, "structure": {"cell": {"a": 4.124}, "sites": [["Au", "4a", 0, 0, 0]], "relaxed_in": "r²SCAN", "starting_structure": "a measured one from the Crystallography Open Database"}, "ground_state": {"method": "r²SCAN", "program": "dft", "energy_above_hull_meV_per_atom": 0, "magnetic_order": "none"}, "notes_on_the_results": {"notes": ["Its heat of solution is 0.09 eV, counted from grey Sn (space group Fd-3m). At saturation the heat is 0.35 eV, with a chemical potential, counted from the element at 0 K, of −0.26 eV for Sn, in equilibrium with solid AuSn from the Materials Project. The higher that is, the less dissolves. r²SCAN puts grey tin about 0.1 eV too low beside the metal, which raises a heat that is counted from it.", "Relaxing moves the nearest atoms: 12 Au by 0.02 Å outwards on average. By the cell's stress and the host's bulk modulus, each atom of Sn would swell the crystal by 5.1 Å³, or 29% of a mean atom's volume. No moment was put on the solute.", "Its binding energy with a vacancy of Au at 2.92 Å is 0.18 eV, so they attract. There the Sn moves 0.16 Å towards the empty site. That is counted from the solute and the vacancy in cells of their own, with every cell corrected for its strain."]}, "run_times": {"this_property": ["Choice of a supercell: 2 s on 16 vCPUs (AMD EPYC).", "r²SCAN single point, 3 runs (1 atom, 8,640 k-points): 40 to 45 s each on 4 vCPUs (AMD EPYC), summing to 2.2 min.", "r²SCAN single point, 3 runs (180 k-points): from 3.1 min (48 atoms) to 5.6 min (47 atoms) on 16 vCPUs (AMD EPYC), summing to 12 min.", "r²SCAN relaxation in a fixed cell, 6 runs (3×3×3 k-mesh): from 38 s (48 atoms, 3 steps) to 1.7 min (47 atoms, 4 steps) on 16 vCPUs (AMD EPYC), summing to 6.3 min.", "Together these used 5.0 vCPU-hours.", "Its runs, timed or not, include those on the perfect crystal, but not any shared ones behind its elements' energies and its competing phases."]}}